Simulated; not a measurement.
{"formula": "Tl2YUSe4", "space_group": "P2/m", "property": "band gap", "method": {"name": "HSE06, without phonons or spin–orbit coupling", "program": "dft", "known_error": "We have no test on such magnets, and in our tests on four magnetic dioxides of actinides HSE06 missed the measured gap by 0.3 eV on average."}, "notes": ["Whether the gap is direct is judged in the zone of the magnetic cell, which is twice as large as the crystal's primitive cell and folds its bands.", "Spin–orbit coupling, which is left out, may narrow this gap.", "In our tests on 202 insulators with thallium, it took 0.15 eV off the gap in the median, and up to 1.0.", "HSE06 with spin–orbit coupling isn't set up here for magnets.", "The remaining notes are on the crystal's structure and ground state.", "A partly filled 5f shell has several states in r²SCAN, and a calculation can end in one that is up to 0.1 eV per atom above the lowest, with another gap and another ranking of the magnetic orders.", "The ground state's moments on uranium are the spins alone, without the orbital moments that spin–orbit coupling brings. The real moments on uranium, and their order, may be quite different, or they may vanish.", "r²SCAN puts the filled 5f levels of uranium too high and the empty ones too low, so the real gap may be much wider than r²SCAN's.", "r²SCAN+rVV10 can choose the wrong magnetic order, or give one to a crystal that really has none."], "values": {"band_gap_eV": 1.01, "gap_type": "direct", "least_direct_gap_eV": 1.01, "band_gap_with_spin_orbit_eV": null}, "structure": {"cell": {"a": 7.259, "b": 4.182, "c": 8.09, "beta": 107.32}, "sites": [["Tl", "1a", 0, 0, 0], ["Tl", "1e", 0.5, 0.5, 0], ["Y", "1f", 0, 0.5, 0.5], ["U", "1g", 0.5, 0, 0.5], ["Se", "2m", 0.2306, 0, 0.7074], ["Se", "2n", 0.2573, 0.5, 0.2893]], "relaxed_in": "r²SCAN+rVV10", "starting_structure": "a calculated one from the Alexandria database"}, "ground_state": {"method": "r²SCAN+rVV10", "program": "dft", "energy_above_hull_meV_per_atom": 12, "band_gap_eV": 0.37, "band_gap_with_spin_orbit_eV": 0.0, "magnetic_order": "antiferromagnetic"}, "run_times": {"this_property": ["HSE06 single point with band energies, 2 runs (16 atoms, 18 k-points, bands at 8 k-points, spin-polarised): 16 to 30 min each on 16 vCPUs (Intel Xeon).", "PBEsol+U single point, 2 runs (16 atoms, 6 k-points, spin-polarised): 14 s to 6.3 min each on 4 vCPUs (Intel Xeon).", "PBEsol+U search for the lowest filling of the orbitals (16 atoms, 6 k-points, spin-polarised, light settings): 1.9 min on 4 vCPUs (Intel Xeon).", "Together these used 13 vCPU-hours."]}}